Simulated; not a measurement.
{"formula": "Ba3Hf2S7", "space_group": "I4/mmm", "property": "Seebeck coefficient against doping and temperature", "of": {"carriers": "electrons"}, "method": {"name": "Boltzmann equation at a constant relaxation time, on HSE06's bands with spin–orbit coupling, as our own script fitted them to its levels and r²SCAN's", "program": "The DFT code and BoltzTraP2 26.3.1", "known_error": "In our only tests with gaps over 1 eV in r²SCAN, on three oxides and TiCoSb, whose gaps reach 2.2 eV, it fell short of all 14 measured coefficients, typically by a third. Our checks add no k-points between the lines that a note describes, so a value can occasionally be off by several times what they show, above all where many bands cross near an edge, as in a supercell."}, "notes": ["Each mass is that of one parabolic band with as many electrons and the same conductivity or Seebeck coefficient.", "While one sign of carrier conducts, the coefficient depends on how the relaxation time changes with energy, and not on its length. The second set of values has scattering in proportion to the density of states, which in doped crystals missed measurements by more, nearly always falling short, and sometimes had the wrong sign.", "Doping only moves the Fermi level in the static crystal's bands, which is crude at 10²¹ per cm³. Phonon drag and polarons are left out, and whether the crystal can be so doped or so heated isn't calculated."], "caution": "Some of these results are doubtful; see the notes after them.", "values": {"net_doping_per_cm3": [1e+18, 1e+19, 1e+20, 1e+21], "seebeck_coefficient_microvolt_per_K": {"300 K": [-414, -219, -75, null], "600 K": [-499, -303, -126, null], "900 K": [-548, -350, -163, null]}, "seebeck_coefficient_with_scattering_by_density_of_states_microvolt_per_K": {"300 K": [-393, -195, -44, null], "600 K": [-459, -262, -95, null], "900 K": [-508, -312, -133, null]}, "seebeck_coefficient_by_axis_microvolt_per_K": {"a": {"300 K": [-414, -219, -75, null], "600 K": [-499, -303, -126, null], "900 K": [-548, -350, -162, null]}, "c": {"300 K": [null, null, null, null], "600 K": [null, null, null, null], "900 K": [null, null, null, null]}}, "conductivity_over_relaxation_time_1e18_per_ohm_m_s": {"300 K": [0.1, 1.0, 9.4, null], "600 K": [0.096, 0.95, 9.1, null], "900 K": [0.092, 0.91, 8.8, null]}, "conductivity_over_relaxation_time_by_axis_1e18_per_ohm_m_s": {"a": {"300 K": [0.15, 1.5, 14, null], "600 K": [0.14, 1.4, 14, null], "900 K": [0.14, 1.4, 13, null]}, "c": {"300 K": [null, null, null, null], "600 K": [null, null, null, null], "900 K": [null, null, null, null]}}, "undoped_seebeck_coefficient_microvolt_per_K": {"900 K": -658}, "undoped_seebeck_coefficient_with_scattering_by_density_of_states_microvolt_per_K": {"900 K": -855}, "undoped_seebeck_coefficient_by_axis_microvolt_per_K": {"a": {"900 K": -721}, "c": {"900 K": 1060}}, "undoped_conductivity_over_relaxation_time_1e18_per_ohm_m_s": {"900 K": 0.0013}, "undoped_conductivity_over_relaxation_time_by_axis_1e18_per_ohm_m_s": {"a": {"900 K": 0.0019}, "c": {"900 K": 0.00014}}, "undoped_carriers_of_each_sign_per_cm3": {"900 K": 1.3e+16}, "fermi_level_above_the_conduction_band_bottom_eV": {"300 K": [-0.07, 0.0, 0.13, null], "600 K": [-0.18, -0.06, 0.12, null], "900 K": [-0.32, -0.13, 0.09, null]}, "conductivity_mass_in_electron_masses": {"300 K": [0.28, 0.28, 0.3, null], "600 K": [0.29, 0.3, 0.31, null], "900 K": [0.31, 0.31, 0.32, null]}, "seebeck_mass_in_electron_masses": {"300 K": [0.54, 0.52, 0.56, null], "600 K": [0.52, 0.52, 0.52, null], "900 K": [0.51, 0.51, 0.49, null]}, "highest_power_factor_over_relaxation_time_1e10_W_per_m_K2_s": {"300 K": 5.4, "600 K": 15, "900 K": 23}, "doping_at_that_power_factor_per_cm3": {"300 K": 7e+19, "600 K": 8e+19, "900 K": 1e+20}, "seebeck_coefficient_at_that_power_factor_microvolt_per_K": {"300 K": -88, "600 K": -145, "900 K": -157}, "with_a_coefficient_of_at_least_100_microvolt_per_K": {"highest_power_factor_over_relaxation_time_1e10_W_per_m_K2_s": {"300 K": 5.4}, "doping_at_that_power_factor_per_cm3": {"300 K": 3e+19}, "seebeck_coefficient_at_that_power_factor_microvolt_per_K": {"300 K": -137}}, "gap_of_these_bands_eV": 1.49}, "structure": {"cell": {"a": 4.954, "c": 25.551}, "sites": [["Ba", "2a", 0, 0, 0], ["Ba", "4e", 0, 0, 0.1814], ["Hf", "4e", 0, 0, 0.4002], ["S", "2b", 0, 0, 0.5], ["S", "4e", 0, 0, 0.3024], ["S", "8g", 0, 0.5, 0.0958]], "relaxed_in": "r²SCAN+rVV10", "starting_structure": "a calculated one from the Alexandria database"}, "ground_state": {"method": "r²SCAN+rVV10", "program": "dft", "energy_above_hull_meV_per_atom": 5, "magnetic_order": "none"}, "notes_on_the_results": {"notes": ["The bands are r²SCAN's, corrected by a fit to HSE06's own levels at 36 k-points. Near the edges the fit misses a point that is left out of it by about 3 meV, on average.", "The bands have a gap of 1.49 eV, against a gap of 1.02 eV in r²SCAN with spin–orbit coupling.", "The sums count the calculated bands' states within 1.2 eV of the band edges, with BoltzTraP2's limit on the Fermi function's argument (fd._FD_XMAX) set to 60. For the second set, our script finds the mean squared velocity at each energy in bins of 0.005 meV, on up to eight randomly shifted k-meshes.", "BoltzTraP2 interpolated the bands from 454 k-points that symmetry leaves distinct, and misses further points near the edges by about 1 meV. The crystal's lattice planes lie up to 12.8 Å apart, so each k-point near a band edge was put on a line of 16 across the zone, at right angles to those planes. As a check, the sums were repeated with lines of half as many, and with a Fourier series that is smoother from one line to the next, each time with other random shifts. That changes the given tables of Seebeck coefficients and conductivities by 2% or less, with a coefficient's size taken as at least 86 μV/K and at most 500. The values along an axis are null wherever it conducts under 2% as well as the best, since the fit's errors of a few meV can exceed the bands' own dispersion along it.", "The undoped values hang on the gap, and the coefficient above all on the assumption that electrons and holes have the same relaxation time. At 900 K they hold only for a perfect crystal, since a real one's defects can outnumber so few carriers. At 300 and 600 K so few carriers cross the gap that they aren't given.", "A Seebeck coefficient is also null where the Fermi level would lie over 0.5 eV beyond the gap, which wasn't calculated.", "The values without an axis are for grains of all orientations side by side. It can conduct under 5% as well along c as it does at best, so the coefficient there is of little use, and a few carriers of the other sign can set it.", "The highest power factor is sought among the dopings of 10¹⁷ to 10²¹ per cm³ that give the coefficient the carriers' own sign, and leave the Fermi level within 0.5 eV of the gap. At 300 K its coefficient is under 100 μV/K in size, so the carriers' own conduction of heat would leave a poor thermoelectric.", "The remaining notes are on the crystal's structure and ground state.", "At its size, the gap in r²SCAN+rVV10 is typically 20 to 40% too narrow, by our tests, and can be under half the real one."]}, "run_times": {"this_property": ["r²SCAN single point, 2 runs (12 atoms): 11 s (49 k-points) and 14 s (128 k-points) on 4 vCPUs (AMD EPYC).", "r²SCAN single point with band energies, 2 runs (12 atoms, 49 k-points): 11 s (bands at 14 k-points) and 22 s (bands at 49 k-points) on 4 vCPUs (AMD EPYC).", "r²SCAN+SOC single point with band energies, 5 runs (12 atoms, 49 k-points): from 9 s (bands at 17 k-points) to 87 s (bands at 100 k-points) on 16 vCPUs, summing to 2.2 min.", "Gaussian-process model of a hybrid's correction to the bands, 3 runs: 1 to 2 s each on 4 vCPUs (AMD EPYC), summing to 4 s.", "HSE06+SOC single point with band energies, 3 runs (12 atoms, 25 k-points, light settings): from 65 s to 1.7 min (both of those: bands at 9 k-points) on 32 vCPUs (Intel Xeon), summing to 3.9 min.", "r²SCAN+SOC single point with band energies, 3 runs (12 atoms, 49 k-points): from 37 s (bands at 102 k-points) to 43 s (bands at 103 k-points) on 16 vCPUs (Intel Xeon), summing to 2.0 min.", "BoltzTraP2, band interpolation and Boltzmann transport, 3 runs (12 atoms, 10 bands): from 12 s (255 irreducible k-points) to 22 s (454 irreducible k-points) on 4 vCPUs (AMD EPYC), summing to 46 s.", "Together these used 3.3 vCPU-hours."]}}